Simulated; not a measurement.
{"formula": "GeAs2", "space_group": "Pbam", "property": "electric field gradients and quadrupole couplings", "method": {"name": "r²SCAN+rVV10", "program": "dft", "known_error": "In our tests on 74 crystals, 83 quadrupole couplings of various elements lay typically 10% from the measured ones, and within 25% four times in five, though small ones can be far off."}, "notes": ["The gradients are for atoms at rest. Vzz is the tensor's principal value of largest size. A coupling is the size of eQVzz/h, for the isotope's tabulated quadrupole moment Q (Stone, IAEA, INDC(NDS)-0833, 2021). A site's number counts its element's sites in the structure's order."], "caution": "The crystal's structure or ground state is in some doubt; see the notes after the results.", "values": {"sites": {"Ge1": {"Vzz_1e21_V_per_m2": -1.48, "asymmetry": 0.23, "isotope": "73Ge", "quadrupole_coupling_size_MHz": 7.03, "highest_NQR_line_MHz": 1.17}, "Ge2": {"Vzz_1e21_V_per_m2": 0.88, "asymmetry": 0.38, "isotope": "73Ge", "quadrupole_coupling_size_MHz": 4.19, "highest_NQR_line_MHz": 0.69}, "As1": {"Vzz_1e21_V_per_m2": -6.22, "asymmetry": 0.22, "Vzz_axis": "at 58° to its shortest bond (to Ge)", "isotope": "75As", "quadrupole_coupling_size_MHz": 46.8, "highest_NQR_line_MHz": 23.6}, "As2": {"Vzz_1e21_V_per_m2": -14.2, "asymmetry": 0.16, "Vzz_axis": "at 44° to its shortest bond (to Ge)", "isotope": "75As", "quadrupole_coupling_size_MHz": 107, "highest_NQR_line_MHz": 53.5}, "As3": {"Vzz_1e21_V_per_m2": -9.24, "asymmetry": 0.33, "Vzz_axis": "at 57° to its shortest bond (to Ge)", "isotope": "75As", "quadrupole_coupling_size_MHz": 69.5, "highest_NQR_line_MHz": 35.4}, "As4": {"Vzz_1e21_V_per_m2": -13.8, "asymmetry": 0.06, "Vzz_axis": "at 67° to its shortest bond (to As)", "isotope": "75As", "quadrupole_coupling_size_MHz": 104, "highest_NQR_line_MHz": 52.0}}}, "structure": {"cell": {"a": 10.318, "b": 14.992, "c": 3.724}, "sites": [["Ge", "4g", 0.0835, 0.141, 0], ["Ge", "4h", 0.1993, 0.7672, 0.5], ["As", "4g", 0.1528, 0.2957, 0], ["As", "4g", 0.226, 0.5423, 0], ["As", "4h", 0.0576, 0.8985, 0.5], ["As", "4h", 0.1029, 0.6132, 0.5]], "relaxed_in": "r²SCAN+rVV10", "starting_structure": "a calculated one from the Materials Project"}, "ground_state": {"method": "r²SCAN+rVV10", "program": "dft", "energy_above_hull_meV_per_atom": 0, "magnetic_order": "none"}, "notes_on_the_results": {"notes": ["By Löwdin's projections, As2's p orbital along the axis of Vzz holds 1.27 electrons, and the two across it 0.98 each on average; As3's p orbital along the axis of Vzz holds 1.29 electrons, and the two across it 1.05 each on average; As4's p orbital along the axis of Vzz holds 1.27 electrons, and the two across it 0.99 each on average. These counts move charge from anions to cations, so they compare only between sites with like neighbours, and to about 0.03 electron. In our tests such counts followed large changes of a gradient, but not always those of about 10%.", "The remaining notes are on the crystal's structure and ground state.", "At its size, the gap in r²SCAN+rVV10 is typically 20 to 40% too narrow, by our tests, and can be under half the real one."]}, "run_times": {"this_property": ["r²SCAN+rVV10 single point with electric field gradients (24 atoms, 72 k-points): 18 s on 16 vCPUs (AMD EPYC).", "r²SCAN+rVV10 single point (24 atoms, 72 k-points): 27 s on 16 vCPUs (AMD EPYC).", "Together these used 12 vCPU-minutes."]}}